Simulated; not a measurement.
{"formula": "Ca11Al14O32", "space_group": "C2", "property": "band gap", "method": {"name": "HSE06, without phonons or spin–orbit coupling, but for the values that name the coupling", "program": "dft"}, "values": {"band_gap_eV": 4.9, "gap_type": "direct", "valence_top_at": "Γ", "conduction_bottom_at": "Γ", "least_direct_gap_eV": 4.9, "band_gap_with_spin_orbit_eV": 4.9}, "structure": {"cell": {"a": 16.972, "b": 11.986, "c": 11.945, "beta": 134.74}, "sites": [["Ca", "2a", 0, 0, 0], ["Ca", "2a", 0, 0.4742, 0], ["Ca", "2b", 0, 0.7275, 0.5], ["Ca", "4c", 0.1124, 0.8637, 0.8609], ["Ca", "4c", 0.1338, 0.3558, 0.3882], ["Ca", "4c", 0.2477, 0.1111, 0.6321], ["Ca", "4c", 0.2499, 0.6098, 0.8871], ["Al", "2a", 0, 0.7359, 0], ["Al", "2b", 0, 0.9886, 0.5], ["Al", "4c", 0.017, 0.5936, 0.2498], ["Al", "4c", 0.0176, 0.1269, 0.2868], ["Al", "4c", 0.1255, 0.3592, 0.8735], ["Al", "4c", 0.2263, 0.8772, 0.2124], ["Al", "4c", 0.2325, 0.8434, 0.7496], ["Al", "4c", 0.2492, 0.6098, 0.6251], ["O", "4c", 0.0325, 0.2602, 0.7382], ["O", "4c", 0.0434, 0.4652, 0.8492], ["O", "4c", 0.0556, 0.6449, 0.1548], ["O", "4c", 0.0622, 0.0582, 0.4525], ["O", "4c", 0.0644, 0.6787, 0.748], ["O", "4c", 0.0683, 0.0458, 0.8844], ["O", "4c", 0.0948, 0.8274, 0.034], ["O", "4c", 0.1008, 0.8968, 0.6555], ["O", "4c", 0.1475, 0.5534, 0.436], ["O", "4c", 0.1497, 0.1633, 0.3613], ["O", "4c", 0.1805, 0.4235, 0.2456], ["O", "4c", 0.1918, 0.0145, 0.2232], ["O", "4c", 0.1926, 0.7106, 0.6571], ["O", "4c", 0.2148, 0.4128, 0.8607], ["O", "4c", 0.2174, 0.3052, 0.0659], ["O", "4c", 0.2189, 0.2957, 0.6302]], "relaxed_in": "r²SCAN", "starting_structure": "a calculated one from the Materials Project"}, "ground_state": {"method": "r²SCAN", "program": "dft", "energy_above_hull_meV_per_atom": 14, "band_gap_eV": 3.83, "magnetic_order": "none"}, "notes_on_the_results": {"notes": ["Spin–orbit coupling doesn't change the gap in r²SCAN on this structure, and so is taken not to change HSE06's."], "on_the_method": {"known_error": "In our tests on crystals other than halides to which it gave 4 to 6 eV, HSE06 missed 14 measured band gaps by 0.4 eV on average, nearly always too narrow, and 28 edges of absorption by as much, either way."}}, "run_times": {"this_property": ["HSE06 single point (57 atoms, 2×2×2 k-mesh): 27 s on 32 vCPUs (Intel Xeon).", "r²SCAN+SOC single point with band energies (57 atoms, 16 k-points, with a search for the band edges over many further k-points): 6.2 min on 16 vCPUs (AMD EPYC).", "Together these used 1.9 vCPU-hours.", "Of these, the runs added for a study of the band edges with spin–orbit coupling (methods run: r²SCAN+SOC) used 1.7 vCPU-hours.", "A calculation may also rest on runs that weren't added for it."]}}